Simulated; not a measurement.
{"formula": "Au4InGaSn2", "space_group": "Imma", "property": "plasma frequency and Fermi velocity", "method": {"name": "r²SCAN", "program": "The DFT code and BoltzTraP2 26.3.1", "known_error": "In our tests on 28 metals, its plasma frequencies missed the measured ones by 13% in the median and were mostly too high, most of all in the magnets Fe and FeSn, at 1.7 and 2.6 times the measured."}, "notes": ["BoltzTraP2 interpolated the bands from 15625 irreducible k-points. The sums over the Fermi surface are at 300 K, without spin–orbit coupling. The plasma frequency is Drude's, unscreened. All electrons are taken to have one mean free path λ, which isn't calculated. Correlations that make electrons heavier are left out."], "caution": "Some of these results are doubtful; see the notes after them.", "values": {"plasma_frequency_eV": 8.02, "rms_fermi_velocity_1e5_m_per_s": 11.4, "resistivity_times_mean_free_path_1e-16_ohm_m2": 9.33, "lowest_plasma_frequency_eV": 7.95, "highest_plasma_frequency_eV": 8.13, "resistivity_times_mean_free_path_along_best_axis_1e-16_ohm_m2": 9.3, "resistivity_times_mean_free_path_along_worst_axis_1e-16_ohm_m2": 9.38}, "structure": {"cell": {"a": 8.095, "b": 7.763, "c": 11.218}, "sites": [["Au", "8h", 0, 0.0192, 0.25], ["Au", "8i", 0.2502, 0.25, 0.4902], ["In", "4a", 0, 0, 0], ["Ga", "4c", 0.25, 0.25, 0.25], ["Sn", "4b", 0, 0, 0.5], ["Sn", "4d", 0.25, 0.25, 0.75]], "relaxed_in": "r²SCAN", "starting_structure": "a calculated one from the Alexandria database"}, "ground_state": {"method": "r²SCAN", "program": "dft", "energy_above_hull_meV_per_atom": 79, "magnetic_order": "none"}, "notes_on_the_results": {"notes": ["The plasma frequency is 8.13 eV along a, 7.99 along b and 7.95 along c, with a root mean square of 8.02. On their own k-mesh, these sums have 0.42 states per eV and atom at the Fermi level.", "The resistivity times λ is 9.30 × 10⁻¹⁶ Ω m² along b, 9.31 along a and 9.38 along c, with a harmonic mean of 9.33.", "These figures aren't quite converged: between the two densest k-meshes that were used, the lowest, the middle and the highest plasma frequency differ by 0.23, 0.25 and 0.26 eV, and their root mean square by 3%."]}, "run_times": {"this_property": ["r²SCAN single point with band energies, 39 runs (16 atoms, 5×5×5 k-mesh): from 28 s (bands at 46 k-points) to 2.8 min (bands at 823 k-points) on 16 vCPUs (Intel Xeon), summing to 66 min.", "BoltzTraP2, band interpolation and Boltzmann transport, 5 runs (16 atoms): from 5 s (7 bands, 46 irreducible k-points) to 31 s (8 bands, 1,963 irreducible k-points) on 4 vCPUs (AMD EPYC), summing to 73 s.", "BoltzTraP2, band interpolation and Boltzmann transport, 2 runs (16 atoms, 8 bands): 87 s (5,373 irreducible k-points) and 16 min (15,625 irreducible k-points) on 32 vCPUs.", "Together these used 27 vCPU-hours."]}}